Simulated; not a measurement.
{"formula": "Ag2CdGeS4", "space_group": "Pmn2_1", "property": "vacancy", "of": {"defect": "Ge vacancy", "charge": 0}, "method": {"name": "r²SCAN supercell, relaxed in a fixed cell", "program": "dft", "known_error": "In 25 pure metals the vacancy's energy was 0.3 eV from the measured one on average and up to 1.1 eV off, and five vacancies other than O's in compounds with a gap were 0.2 to 1.1 eV too low; no alloy or metallic compound was checked, and of magnetic compounds only two oxides, whose O vacancies were 0.3 and 0.9 eV too high."}, "notes": ["It is in a supercell of 64 atoms that repeats every 12.5 Å.", "In the compound the chemical potential of Ge is at most its element's, and wherever it is lower, the vacancy costs less by as much.", "Only the neutral defect was calculated, though in a crystal with a gap a charged one may cost less.", "The remaining notes are on the crystal's structure and ground state.", "r²SCAN puts Cu's and Ag's filled d levels too high, so such a compound's gap is typically 0.6 to 1.1 eV too narrow, and can close."], "caution": "Some of these results are doubtful; see the notes after them.", "values": {"formation_energy_with_its_atom_put_in_its_element_eV": 4.27, "element_as": "Ge (space group Fd-3m)", "change_of_net_moment_muB": 0.0}, "structure": {"cell": {"a": 7.79, "b": 7.096, "c": 6.656}, "sites": [["Ag", "4b", 0.242, 0.1725, 0], ["Cd", "2a", 0, 0.3583, 0.4812], ["Ge", "2a", 0, 0.6734, 0.9847], ["S", "2a", 0, 0.3809, 0.8657], ["S", "2a", 0, 0.68, 0.319], ["S", "4b", 0.2317, 0.8308, 0.8778]], "relaxed_in": "r²SCAN", "starting_structure": "a calculated one from the Materials Project"}, "ground_state": {"method": "r²SCAN", "program": "dft", "energy_above_hull_meV_per_atom": 0, "magnetic_order": "none"}, "notes_on_the_results": {"notes": ["With no atom moved, it would take 6.03 eV in a run without spin, and perhaps far less with spin.", "Relaxing moves the nearest atoms: 4 S by 0.13 to 0.60 Å inwards. The distances that shorten by 0.4 Å or more, to under 3.6 Å, are 2 S–S from 3.64 to 2.12 Å, 1 Ag–Ag from 3.77 to 3.23 Å, 1 Ag–Ag from 4.02 to 3.26 Å, 2 Ag–Cd from 3.89 to 3.44 Å, 1 Ag–S from 4.15 to 3.33 Å, 1 S–S from 3.67 to 3.23 Å and 1 more, which may include new bonds. One further Ag atom moves by 0.7 Å.", "The crystal's gap in r²SCAN is 1.08 eV, and the vacancy leaves no level deep in it, and no free electrons or holes. Its filled levels lie up to about 0.2 eV above the valence band.", "A learned potential (PET-OMat) gave DFT its first guess. It also pushed the atoms around this vacancy to look for other minima, and the lowest that it reached in that way led DFT to a higher form. Six further starting structures for DFT had a new bond or two between the vacancy's anions. One of those gave the lowest form. Also relaxed: the same site from a pushed guess, 0.21 eV higher (its largest move is S's 0.99 Å and its shortest new contact is S–S at 2.07 Å); the same site from a starting structure with bonded anions, 0.24 eV higher (its largest move is S's 1.54 Å and its shortest new contact is S–S at 2.06 Å); the same site from a starting structure with bonded anions, 0.29 eV higher (its largest move is S's 1.07 Å and its shortest new contact is S–S at 2.10 Å); the same site from a starting structure with bonded anions, 0.57 eV higher; the same site from its first guess, 0.70 eV higher; the same site from a starting structure with bonded anions, 0.82 eV higher."]}, "run_times": {"this_property": ["The learned potential PET-OMat, relaxations of a supercell with a vacancy (63 atoms, 1 defect position): 52 s on 16 vCPUs (AMD EPYC).", "r²SCAN relaxation in a fixed cell, 17 runs (4 k-points): from 39 s (64 atoms, 6 steps) to 2.0 min (63 atoms, spin-polarised, 9 steps) on 16 vCPUs (AMD EPYC), summing to 21 min.", "r²SCAN single point, 32 runs (63 atoms): from 25 s (4 k-points, spin-polarised) to 60 s (16 k-points) on 16 vCPUs (AMD EPYC), summing to 24 min.", "r²SCAN single point, 3 runs: from 12 s (16 atoms, 16 k-points) to 54 s (63 atoms, 4 k-points) on 4 vCPUs (AMD EPYC), summing to 91 s.", "Together these used 12 vCPU-hours.", "Its runs, timed or not, include those on the perfect crystal, but not any shared ones behind its element's energy."]}}